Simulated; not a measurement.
{"series": "Ions by the loss of X from MoX3, in the gas", "what_changes": "the ligand X", "about": "These values are gathered from the members' own records, and the series may have further members that aren't given here. A pair of members is compared in the methods that have both. The methods disagree on it if two put it in opposite orders, each by more than any stated margin, and it's otherwise too close to tell if one is within that margin. Signs are counted likewise. A percentage is null where the mean size is within the margin. Agreement between methods doesn't show that they're right.", "quantities": [{"quantity": "the threshold at 0 K of dissociative attachment, with the electron on what is lost, in eV", "methods_and_checks": ["A threshold is the least energy that an electron has to bring for the parts at rest, with no barrier or resonance calculated, and a negative one means that the step gives out energy. Single points in PySCF, in a triple-zeta basis with diffuse functions (quadruple zeta for CCSD(T)), on ωB97X-D3(BJ) structures, with a shared spin–orbit shift and, unless the value is vertical, zero-point energy. A member may never have been made. Each ion has the lowest form that any start reached. Other isomers weren't searched for, and may lie lower. Thresholds of attachment aren't checked against measurements."], "members": [{"member": "e⁻ + Mo(allyl)3 → Mo(allyl)2 + allyl⁻ (X = allyl, allyl)", "note": "The quintet of Mo(allyl)2 lies too close to its triplet to be sure of its spin.", "ωB97M-V": 2.21, "PBE0-D3(BJ)": 2.12, "r²SCAN-D4": 2.11, "B2GP-PLYP-D3(BJ)": 2.34}, {"member": "e⁻ + MoH3 → MoH2 + H⁻ (X = H)", "ωB97M-V": 1.69, "PBE0-D3(BJ)": 1.75, "r²SCAN-D4": 1.76, "B2GP-PLYP-D3(BJ)": 1.86, "CCSD(T)": 1.69}, {"member": "e⁻ + MoMe3 → MoMe2 + CH3⁻ (X = Me)", "ωB97M-V": 2.45, "PBE0-D3(BJ)": 2.52, "r²SCAN-D4": 2.51, "B2GP-PLYP-D3(BJ)": 2.53, "CCSD(T)": 2.43}, {"member": "e⁻ + MoF3 → MoF2 + F⁻ (X = F)", "ωB97M-V": 2.11, "PBE0-D3(BJ)": 2.11, "r²SCAN-D4": 2.19, "B2GP-PLYP-D3(BJ)": 2.07, "CCSD(T)": 2.07}, {"member": "e⁻ + MoCl3 → MoCl2 + Cl⁻ (X = Cl)", "ωB97M-V": 0.35, "PBE0-D3(BJ)": 0.43, "r²SCAN-D4": 0.47, "B2GP-PLYP-D3(BJ)": 0.48, "CCSD(T)": 0.41}, {"member": "e⁻ + MoBr3 → MoBr2 + Br⁻ (X = Br)", "ωB97M-V": -0.04, "PBE0-D3(BJ)": 0.06, "r²SCAN-D4": 0.1, "B2GP-PLYP-D3(BJ)": 0.19, "CCSD(T)": 0.02}, {"member": "e⁻ + MoI3 → MoI2 + I⁻ (X = I)", "ωB97M-V": -0.53, "PBE0-D3(BJ)": -0.36, "r²SCAN-D4": -0.34, "B2GP-PLYP-D3(BJ)": -0.12, "CCSD(T)": -0.38}, {"member": "e⁻ + Mo(NH2)3 → Mo(NH2)2 + NH2⁻ (X = NH2, amido)", "ωB97M-V": 2.93, "PBE0-D3(BJ)": 2.98, "r²SCAN-D4": 2.92, "B2GP-PLYP-D3(BJ)": 2.97, "CCSD(T)": 2.86}, {"member": "e⁻ + Mo(NMe2)3 → Mo(NMe2)2 + NMe2⁻ (X = NMe2, dimethylamido)", "ωB97M-V": 2.67, "PBE0-D3(BJ)": 2.67, "r²SCAN-D4": 2.56, "B2GP-PLYP-D3(BJ)": 2.79}, {"member": "e⁻ + Mo(OH)3 → Mo(OH)2 + OH⁻ (X = OH, hydroxo)", "ωB97M-V": 2.74, "PBE0-D3(BJ)": 2.77, "r²SCAN-D4": 2.79, "B2GP-PLYP-D3(BJ)": 2.73, "CCSD(T)": 2.67}, {"member": "e⁻ + Mo(OMe)3 → Mo(OMe)2 + OCH3⁻ (X = OMe, methoxo)", "note": "The methods disagree on the spin of Mo(OMe)2: the quintet is lower in PBE0-D3(BJ) and r²SCAN-D4, by up to 0.38 eV. The relaxed Mo(OMe)2 is taken as the triplet in every method.", "ωB97M-V": 2.36, "PBE0-D3(BJ)": 2.74, "r²SCAN-D4": 2.82, "B2GP-PLYP-D3(BJ)": 2.46, "CCSD(T)": 2.43}, {"member": "e⁻ + Mo(O2CH)3 → Mo(O2CH)2 + O2CH⁻ (X = O2CH, formato)", "ωB97M-V": 0.73, "PBE0-D3(BJ)": 0.61, "r²SCAN-D4": 0.78, "B2GP-PLYP-D3(BJ)": 0.67}, {"member": "e⁻ + Mo(OAc)3 → Mo(OAc)2 + OAc⁻ (X = OAc, acetato)", "ωB97M-V": 1.06, "PBE0-D3(BJ)": 0.94, "r²SCAN-D4": 1.1, "B2GP-PLYP-D3(BJ)": 1.0}, {"member": "e⁻ + Mo(acac)3 → Mo(acac)2 + acac⁻ (X = acac, acetylacetonato)", "ωB97M-V": 1.37, "PBE0-D3(BJ)": 1.28, "r²SCAN-D4": 1.41, "B2GP-PLYP-D3(BJ)": 1.43}], "agreement": {"margin": 0.05, "all methods": {"on_each_member's_sign": {"agree": 13, "disagree": 0, "too_close_to_tell": 1}, "on_each_pair's_order": {"agree": 85, "disagree": 4, "too_close_to_tell": 2}}, "PBE0-D3(BJ) against ωB97M-V": {"on_each_member's_sign": {"agree": 13, "disagree": 0, "too_close_to_tell": 1}, "on_each_pair's_order": {"agree": 87, "disagree": 2, "too_close_to_tell": 2}, "mean_difference": 0.0371, "mean_absolute_difference_as_percent_of_the_mean_size": 5.9, "mean_absolute_difference_in_changes_between_members_as_percent_of_their_mean_size": 11.1}, "r²SCAN-D4 against ωB97M-V": {"on_each_member's_sign": {"agree": 13, "disagree": 0, "too_close_to_tell": 1}, "on_each_pair's_order": {"agree": 86, "disagree": 3, "too_close_to_tell": 2}, "mean_difference": 0.0771, "mean_absolute_difference_as_percent_of_the_mean_size": 6.5, "mean_absolute_difference_in_changes_between_members_as_percent_of_their_mean_size": 10.8}, "B2GP-PLYP-D3(BJ) against ωB97M-V": {"on_each_member's_sign": {"agree": 13, "disagree": 0, "too_close_to_tell": 1}, "on_each_pair's_order": {"agree": 90, "disagree": 1}, "mean_difference": 0.0929, "mean_absolute_difference_as_percent_of_the_mean_size": 7.1, "mean_absolute_difference_in_changes_between_members_as_percent_of_their_mean_size": 10.9}, "CCSD(T) against ωB97M-V": {"on_each_member's_sign": {"agree": 8, "disagree": 0, "too_close_to_tell": 1}, "on_each_pair's_order": {"agree": 35, "disagree": 0, "too_close_to_tell": 1}, "mean_difference": 0.0156, "mean_absolute_difference_as_percent_of_the_mean_size": 3.6, "mean_absolute_difference_in_changes_between_members_as_percent_of_their_mean_size": 5.8}}}, {"quantity": "the threshold at 0 K of dissociative ionisation, in eV", "methods_and_checks": ["A threshold is the least energy that an electron has to bring for the parts at rest, with no barrier or resonance calculated, and a negative one means that the step gives out energy. Single points in PySCF, in a triple-zeta basis with diffuse functions (quadruple zeta for CCSD(T)), on ωB97X-D3(BJ) structures, with a shared spin–orbit shift and, unless the value is vertical, zero-point energy. A member may never have been made. Each ion has the lowest form that any start reached. Other isomers weren't searched for, and may lie lower. The check that follows covers only the members that are marked as within it. On 16 measured thresholds of dissociative ionisation (of halomethanes, three hydrides and three carbonyls), ωB97M-V is off by a mean of 0.25 eV (2.1%), which passes the limit of 3% that was set beforehand, as do its trends."], "members": [{"member": "e⁻ + Mo(allyl)3 → Mo(allyl)2⁺ + allyl + 2 e⁻ (X = allyl, allyl)", "ωB97M-V": 8.86, "PBE0-D3(BJ)": 8.75, "r²SCAN-D4": 8.69, "B2GP-PLYP-D3(BJ)": 9.16}, {"member": "e⁻ + MoH3 → MoH2⁺ (rearranged) + H + 2 e⁻ (X = H)", "note": "MoH2⁺ has 1 new H–H contact at a bonding distance (0.77 Å). So this value isn't comparable with an intact ion's.", "ωB97M-V": 9.45, "PBE0-D3(BJ)": 9.45, "r²SCAN-D4": 9.76, "B2GP-PLYP-D3(BJ)": 9.33, "CCSD(T)": 9.43}, {"member": "e⁻ + MoMe3 → MoMe2⁺ + CH3 + 2 e⁻ (X = Me)", "ωB97M-V": 9.81, "PBE0-D3(BJ)": 9.85, "r²SCAN-D4": 9.91, "B2GP-PLYP-D3(BJ)": 9.86, "CCSD(T)": 9.97}, {"member": "e⁻ + MoF3 → MoF2⁺ + F + 2 e⁻ (X = F)", "ωB97M-V": 14.12, "PBE0-D3(BJ)": 14.11, "r²SCAN-D4": 14.36, "B2GP-PLYP-D3(BJ)": 14.18, "CCSD(T)": 14.26}, {"member": "e⁻ + MoCl3 → MoCl2⁺ + Cl + 2 e⁻ (X = Cl)", "ωB97M-V": 12.62, "PBE0-D3(BJ)": 12.59, "r²SCAN-D4": 12.57, "B2GP-PLYP-D3(BJ)": 12.55, "CCSD(T)": 12.55}, {"member": "e⁻ + MoBr3 → MoBr2⁺ + Br + 2 e⁻ (X = Br)", "ωB97M-V": 11.73, "PBE0-D3(BJ)": 11.75, "r²SCAN-D4": 11.73, "B2GP-PLYP-D3(BJ)": 11.74, "CCSD(T)": 11.71}, {"member": "e⁻ + MoI3 → MoI2⁺ + I + 2 e⁻ (X = I)", "note": "The spin–orbit shift, which is only rough for a transition metal's ions, is 0.35 eV for this value.", "ωB97M-V": 10.71, "PBE0-D3(BJ)": 10.73, "r²SCAN-D4": 10.66, "B2GP-PLYP-D3(BJ)": 10.73, "CCSD(T)": 10.62}, {"member": "e⁻ + Mo(NH2)3 → Mo(NH2)2⁺ + NH2 + 2 e⁻ (X = NH2, amido)", "ωB97M-V": 10.44, "PBE0-D3(BJ)": 10.34, "r²SCAN-D4": 10.24, "B2GP-PLYP-D3(BJ)": 10.41, "CCSD(T)": 10.48}, {"member": "e⁻ + Mo(NMe2)3 → Mo(NMe2)2⁺ + NMe2 + 2 e⁻ (X = NMe2, dimethylamido)", "ωB97M-V": 8.98, "PBE0-D3(BJ)": 8.85, "r²SCAN-D4": 8.65, "B2GP-PLYP-D3(BJ)": 8.93}, {"member": "e⁻ + Mo(OH)3 → Mo(OH)2⁺ + OH + 2 e⁻ (X = OH, hydroxo)", "ωB97M-V": 11.51, "PBE0-D3(BJ)": 11.43, "r²SCAN-D4": 11.42, "B2GP-PLYP-D3(BJ)": 11.43, "CCSD(T)": 11.47}, {"member": "e⁻ + Mo(O2CH)3 → Mo(O2CH)2⁺ + O2CH + 2 e⁻ (X = O2CH, formato)", "ωB97M-V": 12.16, "PBE0-D3(BJ)": 11.87, "r²SCAN-D4": 11.81, "B2GP-PLYP-D3(BJ)": 12.23}, {"member": "e⁻ + Mo(OAc)3 → Mo(OAc)2⁺ + OAc + 2 e⁻ (X = OAc, acetato)", "ωB97M-V": 11.57, "PBE0-D3(BJ)": 11.2, "r²SCAN-D4": 11.1, "B2GP-PLYP-D3(BJ)": 11.45}, {"member": "e⁻ + Mo(acac)3 → Mo(acac)2⁺ + acac + 2 e⁻ (X = acac, acetylacetonato)", "ωB97M-V": 10.02, "PBE0-D3(BJ)": 9.83, "r²SCAN-D4": 9.91, "B2GP-PLYP-D3(BJ)": 10.12}], "agreement": {"margin": 0.05, "all methods": {"on_each_member's_sign": {"agree": 13, "disagree": 0}, "on_each_pair's_order": {"agree": 75, "disagree": 2, "too_close_to_tell": 1}}, "PBE0-D3(BJ) against ωB97M-V": {"on_each_member's_sign": {"agree": 13, "disagree": 0}, "on_each_pair's_order": {"agree": 76, "disagree": 1, "too_close_to_tell": 1}, "mean_difference": -0.0946, "mean_absolute_difference_as_percent_of_the_mean_size": 1.0, "mean_absolute_difference_in_changes_between_members_as_percent_of_their_mean_size": 7.8}, "r²SCAN-D4 against ωB97M-V": {"on_each_member's_sign": {"agree": 13, "disagree": 0}, "on_each_pair's_order": {"agree": 75, "disagree": 1, "too_close_to_tell": 2}, "mean_difference": -0.09, "mean_absolute_difference_as_percent_of_the_mean_size": 1.7, "mean_absolute_difference_in_changes_between_members_as_percent_of_their_mean_size": 14.5}, "B2GP-PLYP-D3(BJ) against ωB97M-V": {"on_each_member's_sign": {"agree": 13, "disagree": 0}, "on_each_pair's_order": {"agree": 76, "disagree": 1, "too_close_to_tell": 1}, "mean_difference": 0.0108, "mean_absolute_difference_as_percent_of_the_mean_size": 0.8, "mean_absolute_difference_in_changes_between_members_as_percent_of_their_mean_size": 6.9}, "CCSD(T) against ωB97M-V": {"on_each_member's_sign": {"agree": 8, "disagree": 0}, "on_each_pair's_order": {"agree": 28, "disagree": 0}, "mean_difference": 0.0125, "mean_absolute_difference_as_percent_of_the_mean_size": 0.6, "mean_absolute_difference_in_changes_between_members_as_percent_of_their_mean_size": 5.9}}}, {"quantity": "the threshold at 0 K of dissociative attachment, with the electron on what remains, in eV", "methods_and_checks": ["A threshold is the least energy that an electron has to bring for the parts at rest, with no barrier or resonance calculated, and a negative one means that the step gives out energy. Single points in PySCF, in a triple-zeta basis with diffuse functions (quadruple zeta for CCSD(T)), on ωB97X-D3(BJ) structures, with a shared spin–orbit shift and, unless the value is vertical, zero-point energy. A member may never have been made. Each ion has the lowest form that any start reached. Other isomers weren't searched for, and may lie lower. Thresholds of attachment aren't checked against measurements."], "members": [{"member": "e⁻ + Mo(allyl)3 → Mo(allyl)2⁻ + allyl (X = allyl, allyl)", "note": "The methods disagree on the spin of Mo(allyl)2⁻: the doublet is lower in B2GP-PLYP-D3(BJ), by up to 0.05 eV. The relaxed Mo(allyl)2⁻ is taken as the quartet in every method.", "ωB97M-V": 1.85, "PBE0-D3(BJ)": 1.73, "r²SCAN-D4": 1.7, "B2GP-PLYP-D3(BJ)": 2.06}, {"member": "e⁻ + MoH3 → MoH2⁻ + H (X = H)", "ωB97M-V": 1.44, "PBE0-D3(BJ)": 1.34, "r²SCAN-D4": 1.47, "B2GP-PLYP-D3(BJ)": 1.44, "CCSD(T)": 1.34}, {"member": "e⁻ + MoMe3 → MoMe2⁻ + CH3 (X = Me)", "note": "The methods disagree on the spin of MoMe2⁻: the quartet is lower in ωB97M-V, by up to 0.02 eV. The relaxed MoMe2⁻ is taken as the sextet in every method.", "ωB97M-V": 1.98, "PBE0-D3(BJ)": 1.98, "r²SCAN-D4": 2.02, "B2GP-PLYP-D3(BJ)": 2.01, "CCSD(T)": 1.83}, {"member": "e⁻ + MoF3 → MoF2⁻ + F (X = F)", "note": "The quartet of MoF2⁻ lies too close to its sextet to be sure of its spin.", "ωB97M-V": 4.16, "PBE0-D3(BJ)": 3.94, "r²SCAN-D4": 4.14, "B2GP-PLYP-D3(BJ)": 4.07, "CCSD(T)": 3.99}, {"member": "e⁻ + MoCl3 → MoCl2⁻ + Cl (X = Cl)", "ωB97M-V": 1.58, "PBE0-D3(BJ)": 1.57, "r²SCAN-D4": 1.71, "B2GP-PLYP-D3(BJ)": 1.63, "CCSD(T)": 1.48}, {"member": "e⁻ + MoBr3 → MoBr2⁻ + Br (X = Br)", "ωB97M-V": 0.6, "PBE0-D3(BJ)": 0.74, "r²SCAN-D4": 0.89, "B2GP-PLYP-D3(BJ)": 0.86, "CCSD(T)": 0.6}, {"member": "e⁻ + MoI3 → MoI2⁻ + I (X = I)", "ωB97M-V": -0.51, "PBE0-D3(BJ)": -0.25, "r²SCAN-D4": -0.13, "B2GP-PLYP-D3(BJ)": -0.01, "CCSD(T)": -0.36}, {"member": "e⁻ + Mo(NH2)3 → Mo(NH2)2⁻ + NH2 (X = NH2, amido)", "note": "In the reference determinant of B2GP-PLYP-D3(BJ), Mo(NH2)2⁻ is a mixture of spins (⟨S²⟩ is 4.19, against 3.75 for a pure quartet), which makes B2GP-PLYP-D3(BJ) less sure.", "ωB97M-V": 3.06, "PBE0-D3(BJ)": 3.23, "r²SCAN-D4": 3.2, "B2GP-PLYP-D3(BJ)": 3.2, "CCSD(T)": 3.0}, {"member": "e⁻ + Mo(NMe2)3 → Mo(NMe2)2⁻ + NMe2 (X = NMe2, dimethylamido)", "note": "In the reference determinant of B2GP-PLYP-D3(BJ), Mo(NMe2)2⁻ is a mixture of spins (⟨S²⟩ is 4.14, against 3.75 for a pure quartet), which makes B2GP-PLYP-D3(BJ) less sure.", "ωB97M-V": 2.55, "PBE0-D3(BJ)": 2.76, "r²SCAN-D4": 2.7, "B2GP-PLYP-D3(BJ)": 2.84}, {"member": "e⁻ + Mo(OH)3 → Mo(OH)2⁻ + OH (X = OH, hydroxo)", "note": "In the reference determinant of B2GP-PLYP-D3(BJ), Mo(OH)2⁻ is a mixture of spins (⟨S²⟩ is 4.06, against 3.75 for a pure quartet), which makes B2GP-PLYP-D3(BJ) less sure.", "ωB97M-V": 3.61, "PBE0-D3(BJ)": 3.76, "r²SCAN-D4": 3.88, "B2GP-PLYP-D3(BJ)": 3.75, "CCSD(T)": 3.59}, {"member": "e⁻ + Mo(O2CH)3 → Mo(O2CH)2⁻ (rearranged) + O2CH (X = O2CH, formato)", "note": "Mo(O2CH)2⁻ has 2 stretched or broken Mo–O bonds (3.10 Å). So this value isn't comparable with an intact ion's. The quartet of Mo(O2CH)2⁻ lies too close to its sextet to be sure of its spin.", "ωB97M-V": 3.63, "PBE0-D3(BJ)": 3.22, "r²SCAN-D4": 3.25, "B2GP-PLYP-D3(BJ)": 3.63}, {"member": "e⁻ + Mo(OAc)3 → Mo(OAc)2⁻ + OAc (X = OAc, acetato)", "note": "The methods disagree on the spin of Mo(OAc)2⁻: the quartet is lower in ωB97M-V, by up to 0.11 eV. The relaxed Mo(OAc)2⁻ is taken as the sextet in every method.", "ωB97M-V": 4.05, "PBE0-D3(BJ)": 3.64, "r²SCAN-D4": 3.63, "B2GP-PLYP-D3(BJ)": 3.89}, {"member": "e⁻ + Mo(acac)3 → Mo(acac)2⁻ (rearranged) + acac (X = acac, acetylacetonato)", "note": "Mo(acac)2⁻ has 1 new Mo–C contact at a bonding distance (2.08 Å). So this value isn't comparable with an intact ion's. The methods disagree on the spin of Mo(acac)2⁻: the doublet is lower in PBE0-D3(BJ) and r²SCAN-D4, by up to 0.15 eV. The relaxed Mo(acac)2⁻ is taken as the quartet in every method. ", "ωB97M-V": 3.55, "PBE0-D3(BJ)": 3.4, "r²SCAN-D4": 3.4, "B2GP-PLYP-D3(BJ)": 3.64}], "agreement": {"margin": 0.05, "all methods": {"on_each_member's_sign": {"agree": 12, "disagree": 0, "too_close_to_tell": 1}, "on_each_pair's_order": {"agree": 72, "disagree": 2, "too_close_to_tell": 4}}, "PBE0-D3(BJ) against ωB97M-V": {"on_each_member's_sign": {"agree": 13, "disagree": 0}, "on_each_pair's_order": {"agree": 74, "disagree": 2, "too_close_to_tell": 2}, "mean_difference": -0.0377, "mean_absolute_difference_as_percent_of_the_mean_size": 7.2, "mean_absolute_difference_in_changes_between_members_as_percent_of_their_mean_size": 15.8}, "r²SCAN-D4 against ωB97M-V": {"on_each_member's_sign": {"agree": 13, "disagree": 0}, "on_each_pair's_order": {"agree": 73, "disagree": 2, "too_close_to_tell": 3}, "mean_difference": 0.0238, "mean_absolute_difference_as_percent_of_the_mean_size": 7.8, "mean_absolute_difference_in_changes_between_members_as_percent_of_their_mean_size": 17.3}, "B2GP-PLYP-D3(BJ) against ωB97M-V": {"on_each_member's_sign": {"agree": 12, "disagree": 0, "too_close_to_tell": 1}, "on_each_pair's_order": {"agree": 75, "disagree": 0, "too_close_to_tell": 3}, "mean_difference": 0.112, "mean_absolute_difference_as_percent_of_the_mean_size": 6.0, "mean_absolute_difference_in_changes_between_members_as_percent_of_their_mean_size": 12.1}, "CCSD(T) against ωB97M-V": {"on_each_member's_sign": {"agree": 8, "disagree": 0}, "on_each_pair's_order": {"agree": 28, "disagree": 0}, "mean_difference": -0.0562, "mean_absolute_difference_as_percent_of_the_mean_size": 4.4, "mean_absolute_difference_in_changes_between_members_as_percent_of_their_mean_size": 6.2}}}]}